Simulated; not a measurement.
{"formula": "Ti4Au3Al2", "space_group": "C2/m", "property": "plasma frequency and Fermi velocity", "method": {"name": "r²SCAN", "program": "The DFT code and BoltzTraP2 26.3.1", "known_error": "In our tests on 28 metals, its plasma frequencies missed the measured ones by 13% in the median and were mostly too high, most of all in the magnets Fe and FeSn, at 1.7 and 2.6 times the measured."}, "notes": ["BoltzTraP2 interpolated the bands from 1407 irreducible k-points. The sums over the Fermi surface are at 300 K, without spin–orbit coupling. The plasma frequency is Drude's, unscreened. All electrons are taken to have one mean free path λ, which isn't calculated. Correlations that make electrons heavier are left out.", "These are the figures of the magnetic order that is given, and can change much with that order.", "The remaining notes are on the crystal's structure and ground state.", "r²SCAN can give a metal moments that are too large, or that the real one lacks, and can choose the wrong order."], "values": {"plasma_frequency_eV": 2.62, "rms_fermi_velocity_1e5_m_per_s": 2.86, "resistivity_times_mean_free_path_1e-16_ohm_m2": 21.8, "lowest_plasma_frequency_eV": 2.07, "highest_plasma_frequency_eV": 2.92, "resistivity_times_mean_free_path_along_best_axis_1e-16_ohm_m2": 17.1, "resistivity_times_mean_free_path_along_worst_axis_1e-16_ohm_m2": 31.8}, "structure": {"cell": {"a": 9.96, "b": 4.404, "c": 6.99, "beta": 103.53}, "sites": [["Ti", "4i", 0.1117, 0, 0.6682], ["Ti", "4i", 0.3339, 0, 0.9983], ["Au", "2a", 0, 0, 0], ["Au", "4i", 0.4132, 0, 0.6266], ["Al", "4i", 0.2054, 0, 0.3022]], "relaxed_in": "r²SCAN", "starting_structure": "a calculated one from the Alexandria database"}, "ground_state": {"method": "r²SCAN", "program": "dft", "energy_above_hull_meV_per_atom": 87, "magnetic_order": "antiferromagnetic"}, "notes_on_the_results": {"notes": ["The plasma frequency is 2.92 eV along b, 2.79 at 2° from [101] and 2.07 at 18° from [10−1], with a root mean square of 2.62. On their own k-mesh, these sums have 0.53 states per eV and atom at the Fermi level.", "The resistivity times λ is 17.1 × 10⁻¹⁶ Ω m² along b, 21.0 at 3° from [101] and 31.8 at 17° from [10−1], with a harmonic mean of 21.8."]}, "run_times": {"this_property": ["r²SCAN single point with band energies, 8 runs (18 atoms, 360 k-points, spin-polarised): from 40 s (bands at 80 k-points) to 3.0 min (bands at 704 k-points) on 16 vCPUs, summing to 15 min.", "BoltzTraP2, band interpolation and Boltzmann transport, 4 runs (18 atoms, 18 bands): from 4 s (80 irreducible k-points) to 11 s (1,407 irreducible k-points) on 4 vCPUs, summing to 27 s.", "Together these used 4.1 vCPU-hours."]}}